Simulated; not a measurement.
{"formula": "RbHSO4", "space_group": "P2_1/c", "property": "orbital make-up of the electronic states", "method": {"name": "r²SCAN, with Löwdin's projections of the states", "program": "our DFT code", "known_error": "In our tests on 61 crystals, our DFT code and VASP agreed within 0.05 eV on a centre and 1 point on a share nine times in ten, but another choice of orbitals often changes a share by 10 to 60% of itself, and typically moves a centre by 0.1 eV, or by 0.3 for an early metal's d and 0.7 for a metal's p."}, "notes": ["Our DFT code projects the states on free atoms' orbitals, made orthogonal by Löwdin's method, and our own script averages over energy, so counts and shares are approximate.", "A shell's centre is the mean energy of the middle 80% of its filled states, over all its element's atoms, and its marks are the means around their 10% and 90% points. Its count includes its share of the bonds, so a formally empty shell has one too.", "Energies are from the valence-band top, and states are counted down to −12 eV, or −17 for Rb 4p. A shell may have gaps between its marks, so its centre is a mean and needn't be a level. Weight in a distant band can pull a mark far out, and the centre too.", "The shares of the highest filled and the lowest empty state are means over any states that are degenerate with them. Those within 0.3 eV can differ, since a flatter band nearby can outweigh that state.", "These states are calculated without spin–orbit coupling, which would split Rb 4p.", "The remaining notes are on the crystal's structure and ground state.", "The gap in r²SCAN is typically 20 to 30% too narrow, by our tests."], "caution": "Some of these results are doubtful; see the notes after them.", "structure": {"cell": {"a": 7.435, "b": 7.801, "c": 7.492, "beta": 108.77}, "sites": [["Rb", "4e", 0.201, 0.1256, 0.1968], ["H", "4e", 0.3836, 0.6971, 0.932], ["S", "4e", 0.2505, 0.6242, 0.2077], ["O", "4e", 0.097, 0.7532, 0.6334], ["O", "4e", 0.2028, 0.0126, 0.816], ["O", "4e", 0.3302, 0.559, 0.0649], ["O", "4e", 0.4245, 0.7278, 0.3428]], "relaxed_in": "r²SCAN", "starting_structure": "a calculated one from the Materials Cloud three-dimensional crystals database, as copied in the data set Massive Atomic Diversity"}, "values": {"filled_shells": {"Rb 4p": {"electrons_per_atom": 6.0, "centre_eV": -8.04, "lower_mark_eV": -8.3, "upper_mark_eV": -7.5}, "H 1s": {"electrons_per_atom": 0.4, "centre_eV": -8.17, "lower_mark_eV": -10.0, "upper_mark_eV": -3.7}, "S 3p": {"electrons_per_atom": 1.3, "centre_eV": -5.9, "lower_mark_eV": -8.9, "upper_mark_eV": -3.4}, "O 2p": {"electrons_per_atom": 4.9, "centre_eV": -2.7, "lower_mark_eV": -7.0, "upper_mark_eV": -0.2}}, "shares_within_0.3_eV_of_the_valence_band_top_percent": {"O 2p": 99, "the rest": 1}, "shares_within_0.3_eV_of_the_conduction_band_bottom_percent": {"H 1s": 4, "O 2p": 4, "the rest": 92}, "shares_of_the_highest_filled_state_percent": {"O 2p": 99, "the rest": 1}, "shares_of_the_lowest_empty_state_percent": {"H 1s": 4, "O 2p": 3, "the rest": 93}}, "ground_state": {"method": "r²SCAN", "program": "our DFT code", "energy_above_hull_meV_per_atom": 0, "magnetic_order": "none"}, "notes_on_the_results": {"notes": ["What a shell has below the lowest energy that is counted, as in the 2s bands of N, O and F, is left out, so its count can be short. That limit may run through a band here, so the marks and centres of H 1s may depend on it.", "The highest energy at which Rb 4p holds most of the states is −7.84 eV, and the next band begins 0.45 eV above that.", "The rest of the states lies in shells that aren't named, such as most elements' outer s, or in no orbital, as between the atoms. At the conduction-band bottom it is so large that the named shells are a poor description. Most metals' empty p shells aren't projected on, so their neighbours' counts and shares take in part of that weight."]}, "run_times": {"this_property": ["Our DFT code, r²SCAN single point with density of states (28 atoms, 4×4×4 k-mesh, 448-point k-mesh for the density of states): 42 s on 16 vCPUs (AMD EPYC)."]}}